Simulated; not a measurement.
{"formula": "WB", "space_group": "I4_1/amd", "property": "the elastic constants, and the bulk, shear and Young's moduli", "method": {"name": "small strains, starting from the crystal as relaxed in optB88-vdW", "program": "VASP 6.6.1", "run_in": "optB88-vdW", "as_run": ["VASP strained the relaxed crystal, in optB88-vdW."], "in_general": "The cell is strained slightly along each independent direction, its atoms are relaxed, and the elastic constants are read from the stresses, in the ground state's own method and magnetic order. The moduli are Hill's means for a dense polycrystal at 0 K. They say how a perfect crystal gives at first, and nothing of when it yields or breaks. Our DFT code, VASP or ABINIT gives the forces and stresses, and our own scripts fit the constants to them. Outside our DFT code they also relax the atoms, and they correct VASP's stress for its cutoff."}, "notes": ["VASP strained the relaxed crystal, in optB88-vdW."], "structure": {"origin_choice": 2, "cell": {"a": 3.147, "c": 16.999}, "sites": [["W", "8e", 0, 0.25, 0.0721], ["B", "8e", 0, 0.25, 0.2188]], "relaxed_in": "optB88-vdW", "starting_structure": "a measured one from the Crystallography Open Database"}, "values": {"bulk_modulus_in_GPa": 339, "shear_modulus_in_GPa": 190, "Young's_modulus_in_GPa": 480}, "notes_on_the_results": {"notes": ["Elastic constants in GPa (atoms relaxed under strains of about 2%, x along a and y in the plane of a and b): C₁₁ = 542, C₁₂ = 236, C₁₃ = 235, C₃₃ = 556, C₄₄ = 208, C₆₆ = 235.", "A polycrystal, by Hill's mean: bulk modulus 339 GPa, shear modulus 190 GPa, Young's modulus 480 GPa, Poisson's ratio 0.26."]}, "run_times": {"this_calculation": ["The learned potential PET-OMat, finite-difference Hessian to precondition DFT's relaxation, 4 runs (8 atoms): 12 s each on 4 vCPUs (AMD EPYC), summing to 48 s.", "VASP, optB88-vdW relaxation in a fixed cell for the elastic constants, 4 runs (8 atoms, 21×21×21 k-mesh, 3 steps): 26 to 83 min each on 16 vCPUs, summing to 3.4 h.", "Together these used 54 vCPU-hours."]}}